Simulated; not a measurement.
{"series": "Competing phases: rutile TiO₂ with n times 2 In for Ti and 1 W for Ti, in the lowest arrangement found, stress-free", "what_changes": "the share", "about": "These values are gathered from the members' own records, and the series may have further members that aren't given here. A pair of members is compared in the methods that have both. The methods disagree on it if two put it in opposite orders, each by more than any stated margin, and it's otherwise too close to tell if one is within that margin. Signs are counted likewise. A percentage is null where the mean size is within the margin. Agreement between methods doesn't show that they're right.", "quantities": [{"quantity": "the anatase phase's energy over the rutile one's, in meV per formula unit", "methods_and_checks": [{"for": ["n = 0"], "about": "DFT in VASP at 0 K, in small ordered cells, from structures that the learned potential PET-MAD proposed. Each functional has its own relaxations, but for HSE06, which is on the r²SCAN+rVV10 structures. Of the checks against measurements that bear on such cells, r²SCAN+rVV10 passed none and missed 1, as the members' records say. Every method here puts undoped anatase, brookite and α-PbO₂-type TiO₂ below rutile, though all three are measured to lie above it."}, {"for": ["n = 1 in 16 formula units, Ti₁₃In₂WO₃₂", "n = 1 in 8 formula units, Ti₅In₂WO₁₆"], "about": "DFT in VASP at 0 K, in small ordered cells, from structures that the learned potential PET-MAD proposed. Each functional has its own relaxations, but for HSE06, which is on the r²SCAN+rVV10 structures. Of the checks against measurements that bear on such cells, r²SCAN+rVV10 passed none and missed 1, as the members' records say. A doped cell is one arrangement in one shape of cell, either of which can decide the sign of a change. Every method here puts undoped anatase, brookite and α-PbO₂-type TiO₂ below rutile, though all three are measured to lie above it."}], "members": [{"member": "n = 0", "r²SCAN+rVV10": -4.3, "PBEsol": -62.8, "LDA": -34.6, "HSE06": -91.3}, {"member": "n = 1 in 16 formula units, Ti₁₃In₂WO₃₂", "note": "As the cell repeats, its added In and W atoms form endless rows of sites under 4.7 Å apart. ", "r²SCAN+rVV10": 33.7, "PBEsol": -26.4, "LDA": 3.0, "HSE06": -58.9}, {"member": "n = 1 in 8 formula units, Ti₅In₂WO₁₆", "note": "As the cell repeats, its added W and In atoms form endless rows of sites under 4.7 Å apart.", "r²SCAN+rVV10": 58.7, "PBEsol": -5.5, "LDA": 18.2, "HSE06": -23.8}], "agreement": {"margin": 1.5, "all methods": {"on_each_member's_sign": {"agree": 1, "disagree": 2}, "on_each_pair's_order": {"agree": 3, "disagree": 0}}, "PBEsol against r²SCAN+rVV10": {"on_each_member's_sign": {"agree": 1, "disagree": 2}, "on_each_pair's_order": {"agree": 3, "disagree": 0}, "mean_difference": -60.9, "mean_absolute_difference_as_percent_of_the_mean_size": 189.0, "mean_absolute_difference_in_changes_between_members_as_percent_of_their_mean_size": 9.0}, "LDA against r²SCAN+rVV10": {"on_each_member's_sign": {"agree": 3, "disagree": 0}, "on_each_pair's_order": {"agree": 3, "disagree": 0}, "mean_difference": -33.8, "mean_absolute_difference_as_percent_of_the_mean_size": 105.0, "mean_absolute_difference_in_changes_between_members_as_percent_of_their_mean_size": 16.2}, "HSE06 against r²SCAN+rVV10": {"on_each_member's_sign": {"agree": 1, "disagree": 2}, "on_each_pair's_order": {"agree": 3, "disagree": 0}, "mean_difference": -87.4, "mean_absolute_difference_as_percent_of_the_mean_size": 271.0, "mean_absolute_difference_in_changes_between_members_as_percent_of_their_mean_size": 16.0}}}, {"quantity": "the α-PbO₂-type phase's energy over the rutile one's, in meV per formula unit", "methods_and_checks": [{"for": ["n = 0"], "about": "DFT in VASP at 0 K, in small ordered cells, from structures that the learned potential PET-MAD proposed. Each functional has its own relaxations, but for HSE06, which is on the r²SCAN+rVV10 structures. Of the checks against measurements that bear on such cells, r²SCAN+rVV10 passed none and missed 1, as the members' records say. Every method here puts undoped anatase, brookite and α-PbO₂-type TiO₂ below rutile, though all three are measured to lie above it."}, {"for": ["n = 1 in 16 formula units, Ti₁₃In₂WO₃₂", "n = 1 in 8 formula units, Ti₅In₂WO₁₆"], "about": "DFT in VASP at 0 K, in small ordered cells, from structures that the learned potential PET-MAD proposed. Each functional has its own relaxations, but for HSE06, which is on the r²SCAN+rVV10 structures. Of the checks against measurements that bear on such cells, r²SCAN+rVV10 passed none and missed 1, as the members' records say. A doped cell is one arrangement in one shape of cell, either of which can decide the sign of a change. Every method here puts undoped anatase, brookite and α-PbO₂-type TiO₂ below rutile, though all three are measured to lie above it."}], "members": [{"member": "n = 0", "r²SCAN+rVV10": -26.6, "PBEsol": -22.4, "LDA": -28.5, "HSE06": -6.2}, {"member": "n = 1 in 16 formula units, Ti₁₃In₂WO₃₂", "note": "As the cell repeats, its added In and W atoms form endless rows of sites under 4.7 Å apart. ", "r²SCAN+rVV10": -47.2, "PBEsol": -38.6, "LDA": -46.0, "HSE06": -30.7}, {"member": "n = 1 in 8 formula units, Ti₅In₂WO₁₆", "note": "As the cell repeats, its added W and In atoms form endless rows of sites under 4.7 Å apart.", "r²SCAN+rVV10": -85.0, "PBEsol": -73.7, "LDA": -87.6, "HSE06": -59.1}], "agreement": {"margin": 1.5, "all methods": {"on_each_member's_sign": {"agree": 3, "disagree": 0}, "on_each_pair's_order": {"agree": 3, "disagree": 0}}, "PBEsol against r²SCAN+rVV10": {"on_each_member's_sign": {"agree": 3, "disagree": 0}, "on_each_pair's_order": {"agree": 3, "disagree": 0}, "mean_difference": 8.03, "mean_absolute_difference_as_percent_of_the_mean_size": 15.2, "mean_absolute_difference_in_changes_between_members_as_percent_of_their_mean_size": 12.2}, "LDA against r²SCAN+rVV10": {"on_each_member's_sign": {"agree": 3, "disagree": 0}, "on_each_pair's_order": {"agree": 3, "disagree": 0}, "mean_difference": -1.1, "mean_absolute_difference_as_percent_of_the_mean_size": 3.6, "mean_absolute_difference_in_changes_between_members_as_percent_of_their_mean_size": 6.5}, "HSE06 against r²SCAN+rVV10": {"on_each_member's_sign": {"agree": 3, "disagree": 0}, "on_each_pair's_order": {"agree": 3, "disagree": 0}, "mean_difference": 20.9, "mean_absolute_difference_as_percent_of_the_mean_size": 39.5, "mean_absolute_difference_in_changes_between_members_as_percent_of_their_mean_size": 16.1}}}]}